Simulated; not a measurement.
{"formula": "ZrRh4Zn2Ga", "space_group": "P4/mmm", "property": "surface energy and work function", "of": {"face": "(1 0 1)", "terminations": ["half a plane of Rh, with 2 Zn at 0.83 Å beneath it as cut", "half a plane of Rh, with Rh at 0.10 Å and ZrGa at 0.93 Å beneath it as cut"]}, "method": {"name": "r²SCAN on a slab", "program": "dft", "known_error": "In our r²SCAN tests, work functions were 0.2 eV too low on average and up to 0.7 (37 faces of 16 crystals), and five elements' mean surface energies within 21% of measurement; compounds' are untested."}, "notes": ["The surface stress is rough: in our test on one face of a metal, it went from 0.8 to 1.9 N/m with the mesh and the thickness.", "The cut leaves half of one plane on each side, and a face that ends in a whole plane can have very different values.", "The slab's two sides differ, so its energy and stress are their means, and any pair of numbers is in the order of the terminations.", "The slab is bare and stoichiometric. A learned potential (PET-OMat) chose its cut and starting positions, from which r²SCAN relaxed it, with its middle held. A reconstruction may have been missed, and no other thickness was tried."], "structure": {"cell": {"a": 4.293, "c": 6.212}, "sites": [["Zr", "1a", 0, 0, 0], ["Rh", "4i", 0, 0.5, 0.2639], ["Zn", "1b", 0, 0, 0.5], ["Zn", "1c", 0.5, 0.5, 0], ["Ga", "1d", 0.5, 0.5, 0.5]], "relaxed_in": "r²SCAN", "starting_structure": "a calculated one from the Open Quantum Materials Database", "slab": {"atoms": 48, "thickness_A": 10.6, "surface_cell": {"a": 7.55, "b": 8.59, "gamma": 90.0}}}, "values": {"mean_surface_energy_J_per_m2": 2.32, "work_function_eV": [4.6, 4.24], "mean_tensile_surface_stress_averaged_over_directions_N_per_m": 2.0, "outer_atoms_move_out_from_slab_middle_A": [{"Rh": -0.4}, {"Rh": -0.24}]}, "ground_state": {"method": "r²SCAN", "program": "dft", "energy_above_hull_meV_per_atom": 0, "magnetic_order": "none"}, "notes_on_the_results": {"notes": ["The cut breaks 21.6 Rh–Zn (2.60 to 2.70 Å), 13.9 Rh–Rh (2.93 to 3.04 Å), 9.3 Zn–Ga (3.04 to 3.11 Å), 9.3 Zr–Rh (2.70 Å), 9.3 Zr–Zn (3.04 to 3.11 Å) and 6.2 Rh–Ga (2.60 Å) bonds per nm², for the two new faces together.", "Another cut of this face gives 2.35 J/m², as the mean of its two sides.", "Another cut of this face gives 2.25 J/m²."]}, "run_times": {"this_property": ["The learned potential PET-OMat, first guess at the structure, which DFT may not use (8 atoms): 19 s on 4 vCPUs (AMD EPYC).", "The learned potential PET-OMat, screening and relaxations of candidate slabs, 3 runs (at most 112 atoms): from 39 s (1 face) to 3.0 min (13 faces) on 16 vCPUs (AMD EPYC), summing to 4.4 min.", "r²SCAN relaxation in a fixed cell, 6 runs (cell with vacuum): from 15 s (24 atoms, 81 k-points, 5 steps) to 56 s (48 atoms, 25 k-points, 5 steps) on 16 vCPUs, summing to 3.7 min.", "r²SCAN single point, 8 runs: from 24 s (24 atoms, 117 k-points, cell with vacuum) to 2.9 min (48 atoms, 56 k-points, cell with vacuum) on 16 vCPUs, summing to 8.3 min.", "r²SCAN single point, 3 runs (8 atoms): from 32 s (1,859 k-points) to 98 s (1,976 k-points) on 4 vCPUs (Intel Xeon), summing to 3.2 min.", "Together these used 4.6 vCPU-hours.", "These runs were for 6 cuts of its faces together."]}}